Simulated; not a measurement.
{"formula": "C4H8CoO7", "space_group": "P-1", "property": "band gap and magnetic moments under pressure", "method": {"name": "r²SCAN+U+rVV10 (U = 2.3 eV on Co), from cells of slightly less and more volume with the shape and atoms relaxed, at 0 K", "program": "dft", "known_error": "In our tests of r²SCAN on nine mostly stiff crystals without moments, the gap's dE/d ln V was on average 1.0 eV from the measured one and its dE/dP 7 meV per GPa, though a soft crystal's error per GPa can be many times that, and those tests say nothing of a magnet's slopes."}, "notes": ["Its molecules, chains or layers are only weakly bound to one another, so the modulus, and any slope per GPa, is rough.", "The remaining notes are on the crystal's structure and ground state.", "In our tests on oxides, the gap in r²SCAN with a U missed measured ones by 0.5 eV on average, and was about as often too wide as too narrow.", "r²SCAN+U+rVV10 can choose the wrong magnetic order, or give one to a crystal that really has none."], "caution": "The crystal's structure or ground state is in some doubt; see the notes after the results.", "structure": {"cell": {"a": 6.704, "b": 7.544, "c": 7.995, "alpha": 102.55, "beta": 111.5, "gamma": 91.69}, "sites": [["Co", "1a", 0, 0, 0], ["Co", "1e", 0.5, 0.5, 0], ["H", "2i", 0.0164, 0.4145, 0.2456], ["H", "2i", 0.2763, 0.8305, 0.828], ["H", "2i", 0.2579, 0.2238, 0.33], ["H", "2i", 0.2816, 0.7769, 0.5027], ["H", "2i", 0.3122, 0.0413, 0.8519], ["H", "2i", 0.2952, 0.2592, 0.1572], ["H", "2i", 0.3654, 0.7919, 0.1674], ["H", "2i", 0.41, 0.2599, 0.7103], ["C", "2i", 0.013, 0.3381, 0.8559], ["C", "2i", 0.0808, 0.5574, 0.2855], ["C", "2i", 0.2242, 0.6318, 0.4565], ["C", "2i", 0.2995, 0.5203, 0.595], ["O", "2i", 0.0989, 0.8004, 0.1461], ["O", "2i", 0.2011, 0.3952, 0.9767], ["O", "2i", 0.2116, 0.9434, 0.8491], ["O", "2i", 0.2593, 0.1621, 0.2082], ["O", "2i", 0.2897, 0.3496, 0.5402], ["O", "2i", 0.3686, 0.6056, 0.7652], ["O", "2i", 0.4926, 0.2359, 0.8339]], "relaxed_in": "r²SCAN+U+rVV10 (U = 2.3 eV on Co)", "starting_structure": "a measured one from the Crystallography Open Database"}, "values": {"gap_slope_with_pressure_meV_per_GPa": -116, "gap_slope_with_log_volume_eV": 3.58, "least_direct_gap_slope_with_log_volume_eV": 3.55, "log_moment_slope_with_log_volume": -0.01, "hydrostatic_bulk_modulus_GPa": 30.9}, "ground_state": {"method": "r²SCAN+U+rVV10", "program": "dft", "energy_above_hull_meV_per_atom": 110, "band_gap_eV": 2.7, "magnetic_order": "ferromagnetic", "kind_of_order_is_decided_in_this_method": false}, "notes_on_the_results": {"notes": ["With 2% less and more volume (steps of 0.02 in ln V), and the shape and atoms relaxed, in the same magnetic order, the pressure changes by +0.65 and −0.58 GPa, which is a bulk modulus of 30.9 GPa. Each 1% of volume changes a by 0.49%, b by 0.35% and c by 0.20%, and the angles too.", "The r²SCAN+U+rVV10 gap changes by −69 meV when squeezed and by +75 meV when stretched, so dE/d ln V is 3.58 eV and dE/dP is −115.9 meV per GPa.", "The least direct gap changes by −68 meV when squeezed and by +74 meV when stretched, so its dE/d ln V is 3.55 eV and its dE/dP is −114.8 meV per GPa.", "The integral of the spin density's size, which is 0.15 μB per atom, changes by +0.02% when squeezed and by −0.02% when stretched, so d ln m/d ln V is −0.01. The net moment doesn't change.", "The remaining notes are on the crystal's structure and ground state.", "The magnetic order is undecided, since the lowest states are too close to rank with confidence."]}, "run_times": {"this_property": ["r²SCAN+U+rVV10 relaxation in a fixed cell, 11 runs (40 atoms, 120 k-points, spin-polarised): from 38 s (1 step) to 3.1 min (8 steps) on 16 vCPUs (AMD EPYC), summing to 24 min.", "r²SCAN+U+rVV10 single point with band energies, 3 runs (40 atoms, 120 k-points, spin-polarised): from 33 s (bands at 40 k-points) to 54 s (bands at 39 k-points) on 16 vCPUs (AMD EPYC), summing to 2.3 min.", "Together these used 7.0 vCPU-hours."]}}